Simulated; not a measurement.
{"formula": "Cs2PSe5", "space_group": "P-1", "property": "orbital make-up of the electronic states", "method": {"name": "r²SCAN+rVV10, with Löwdin's projections of the states", "program": "our DFT code", "known_error": "In our tests on 61 crystals, our DFT code and VASP agreed within 0.05 eV on a centre and 1 point on a share nine times in ten, but another choice of orbitals often changes a share by 10 to 60% of itself, and typically moves a centre by 0.1 eV, or by 0.3 for an early metal's d and 0.7 for a metal's p."}, "notes": ["Our DFT code projects the states on free atoms' orbitals, made orthogonal by Löwdin's method, and our own script averages over energy, so counts and shares are approximate.", "A shell's centre is the mean energy of the middle 80% of its filled states, over all its element's atoms, and its marks are the means around their 10% and 90% points. Its count includes its share of the bonds, so a formally empty shell has one too.", "Energies are from the valence-band top, and states are counted down to −17 eV. A shell may have gaps between its marks, so its centre is a mean and needn't be a level. Weight in a distant band can pull a mark far out, and the centre too.", "The shares of the highest filled and the lowest empty state are means over any states that are degenerate with them. Those within 0.3 eV can differ, since a flatter band nearby can outweigh that state.", "The rest of the states lies in shells that aren't named, such as most elements' outer s, or in no orbital, as between the atoms. Most metals' empty p shells aren't projected on, so their neighbours' counts and shares take in part of that weight.", "The empty d shell of Cs isn't projected on, so the other atoms' shares take in part of that weight.", "These states are calculated without spin–orbit coupling, which would split Cs 5p and Se 4p.", "The remaining notes are on the crystal's structure and ground state.", "The gap in r²SCAN+rVV10 is typically 20 to 30% too narrow, by our tests."], "values": {"filled_shells": {"Cs 5p": {"electrons_per_atom": 6.0, "centre_eV": -7.77, "lower_mark_eV": -8.0, "upper_mark_eV": -7.5}, "P 3p": {"electrons_per_atom": 3.0, "centre_eV": null, "lower_mark_eV": null, "upper_mark_eV": -3.3}, "Se 4p": {"electrons_per_atom": 4.5, "centre_eV": -2.05, "lower_mark_eV": -5.9, "upper_mark_eV": -0.3}}, "shares_within_0.3_eV_of_the_valence_band_top_percent": {"Se 4p": 96, "P 3p": 1, "the rest": 3}, "shares_within_0.3_eV_of_the_conduction_band_bottom_percent": {"Se 4p": 81, "P 3p": 2, "the rest": 17}, "shares_of_the_highest_filled_state_percent": {"Se 4p": 94, "P 3p": 2, "the rest": 4}, "shares_of_the_lowest_empty_state_percent": {"Se 4p": 77, "P 3p": 1, "the rest": 22}}, "structure": {"cell": {"a": 7.371, "b": 7.434, "c": 10.161, "alpha": 85.92, "beta": 88.45, "gamma": 86.04}, "sites": [["Cs", "2i", 0.1954, 0.3562, 0.361], ["Cs", "2i", 0.2176, 0.7789, 0.9676], ["P", "2i", 0.2514, 0.2886, 0.7799], ["Se", "2i", 0.0198, 0.1648, 0.7061], ["Se", "2i", 0.2708, 0.276, 0.9956], ["Se", "2i", 0.3069, 0.5421, 0.6732], ["Se", "2i", 0.4006, 0.8936, 0.4586], ["Se", "2i", 0.4897, 0.908, 0.2383]], "relaxed_in": "r²SCAN+rVV10", "starting_structure": "a calculated one from the Materials Project"}, "ground_state": {"method": "r²SCAN+rVV10", "program": "our DFT code", "energy_above_hull_meV_per_atom": 1, "magnetic_order": "none"}, "notes_on_the_results": {"notes": ["Part of P 3p lies far down, among the s bands, which pull its lower mark down to −12.4 eV, and can pull its centre too, which comes out at −6.21 eV, so neither is given as a value.", "The highest energy at which Cs 5p holds most of the states is −7.37 eV, and the next band begins 1.90 eV above that."]}, "run_times": {"this_property": ["Our DFT code, r²SCAN+rVV10 single point with density of states (16 atoms, 48 k-points, 384-point k-mesh for the density of states): 67 s on 16 vCPUs (AMD EPYC)."]}}